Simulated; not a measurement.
{"formula": "SrSe2", "space_group": "I4/mcm", "property": "band gap under pressure", "method": {"name": "r²SCAN+rVV10, from cells of slightly less and more volume with the shape and atoms relaxed, at 0 K", "program": "dft", "known_error": "In our tests of r²SCAN on nine mostly stiff crystals without moments, the gap's dE/d ln V was on average 1.0 eV from the measured one and its dE/dP 7 meV per GPa, though a soft crystal's error per GPa can be many times that."}, "caution": "Some of these results are doubtful; see the notes after them.", "structure": {"cell": {"a": 6.425, "c": 7.945}, "sites": [["Sr", "4a", 0, 0, 0.25], ["Se", "8h", 0.1321, 0.6321, 0]], "relaxed_in": "r²SCAN+rVV10", "starting_structure": "a calculated one from the Alexandria database"}, "values": {"gap_slope_with_pressure_meV_per_GPa": -7.0, "gap_slope_with_log_volume_eV": 0.33, "least_direct_gap_slope_with_log_volume_eV": -0.97, "hydrostatic_bulk_modulus_GPa": 47.1}, "ground_state": {"method": "r²SCAN+rVV10", "program": "dft", "energy_above_hull_meV_per_atom": 6, "band_gap_eV": 0.95, "magnetic_order": "none"}, "notes_on_the_results": {"notes": ["With 2% less and more volume (steps of 0.02 in ln V), and the shape and atoms relaxed, the pressure changes by +0.98 and −0.90 GPa, which is a bulk modulus of 47.1 GPa. Each 1% of volume changes a by 0.29% and c by 0.42%.", "The r²SCAN+rVV10 gap changes by −7 meV when squeezed and by +6 meV when stretched, so dE/d ln V is 0.33 eV and dE/dP is −7.0 meV per GPa.", "The least direct gap changes by +19 meV when squeezed and by −20 meV when stretched, so its dE/d ln V is −0.97 eV and its dE/dP is 20.6 meV per GPa.", "A slope of under 1 eV in the volume is within the method's error, so even its sign is unsure.", "The remaining notes are on the crystal's structure and ground state.", "Learned potentials relaxed some other structures of this formula and put them higher, and DFT didn't calculate them, so one may still be lower.", "At its size, the gap in r²SCAN+rVV10 is typically 20 to 40% too narrow, by our tests, and can be under half the real one."]}, "run_times": {"this_property": ["r²SCAN+rVV10 relaxation in a fixed cell, 5 runs (6 atoms, 6×6×6 k-mesh): from 10 s (1 step) to 14 s (3 steps) on 4 vCPUs (AMD EPYC), summing to 57 s.", "r²SCAN+rVV10 single point with band energies, 3 runs (6 atoms, 75 k-points, bands at 40 k-points): 8 to 9 s each on 4 vCPUs (AMD EPYC), summing to 26 s.", "Together these used 5.5 vCPU-minutes."]}}